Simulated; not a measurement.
{"subject": "Segregation of S in place of Cu to the coincidence interface of Al-terminated θ-CuAl2(001) with two sheets of graphene", "series": ["Guests in place of Cu at the coincidence interface of Al-terminated θ-CuAl2(001) with two sheets of graphene, in which the guest changes", "S in place of Cu at the interfaces of CuAl2 (θ phase), in which the other material or the faces that meet changes"], "method": "Plane-wave PAW r²SCAN+rVV10, at a cutoff of 450 eV, with no spin–orbit coupling, zero-point energy or entropy. The periodic cell has 170 sites and one guest for every 1.08 nm² of the interface, 8.5 Å from its images. Its size is fixed, and its second interface, whose atoms are held, is 13.3 Å away across the CuAl2. The learned potential PET-MAD proposed forms at the interface from 23 starts. r²SCAN+rVV10 relaxed 3 of those forms, mostly the likeliest to be lowest. The perfect crystal, in a cell of 96 sites, was searched likewise. Throughout, the perfect crystal included, the guest replaces one Cu atom. It may prefer another sort of site, which isn't compared here. A guest beside a vacancy wasn't tried, and a large one may lie lower there. Nor was it tried on the sites of the C or inside that, where it may lie lower. Relaxations ran to 0.015 eV/Å, looser than the program's default, on 5 k-points with a Gaussian smearing of 0.25 eV. Each energy is a single point on 27 k-points, at a smearing of 0.15 eV, with a search for lower electronic states, extrapolated to no smearing. In those the program solves a few k-points and interpolates to the rest, which isn't its default, and the search's trials take a coarser mesh. The other cells' meshes are about as dense. The other methods are such single points on r²SCAN+rVV10's lowest structures, scaled to their own volume of CuAl2: rev-vdW-DF2 (390 eV, lengths × 1.0121) and RPBE+D4 (390 eV, lengths × 0.9952). Neighbours are an element's atoms up to 1.25 times as far as its nearest. A Bader charge is left out where the program warned that the basins are ill-defined. A segregation energy is a form's energy less that of the guest's lowest form in the perfect crystal, so a negative one means that the interface binds it. Whether the guest would dissolve or precipitate isn't tested.", "known_errors": "In our tests on 6 cases at interfaces, twice the area moved the lowest segregation energy by 0.04 eV on average (8% of the mean size, and at most 0.11 eV), and the change in the work of separation by 0.07 eV on average (8% of the mean size, and at most 0.18 eV). Harder searches on other potentials found a form over 0.05 eV lower, in the bulk or at the interface, in none of 20 random cases, and on the faces in 4 of 20. None of those tests had a compound wire or SiO2. ", "lab_check": "Too few measurements could be compared to pass or fail our segregation energies at interfaces. Against the only one, a loosely measured enthalpy at Al's interface with Al₂O₃, r²SCAN bound the guest too weakly, by 57% of the measured size.", "clean_interface": {"method": "r²SCAN+rVV10", "surface_cells_of_wire_and_partner": [3, 20], "angle_between_their_shortest_lattice_vectors_deg": 15.0, "wire_strain_percent": 0, "partner_principal_strains_percent": [3.5, -0.4], "wire_thickness_A": 13.3, "partner_thickness_A": 6.5, "wire_atoms_in_a_full_layer": 18, "wire_atoms_added_at_the_interface": 0, "wires_outer_layers": [{"atoms": 12, "spacing_from_the_partners_first_layer_A": 3.49}, {"atoms": 6, "spacing_from_the_partners_first_layer_A": 4.45}], "pairs_across_the_interface": {"Al-C": {"shortest_A": 3.5}, "Cu-C": {"shortest_A": 4.48}}, "work_of_separation_J_m2": 0.35, "work_of_parting_one_layer_within_the_wire_J_m2": 2.4, "found_by": "learned potentials' searches over translations and the number of the wire's formula units, with the lowest forms relaxed in r²SCAN+rVV10. The orientation and termination were chosen, and the interface was kept sharp."}, "doubts": ["Some of these results are doubtful; see the notes after them."], "in_the_perfect_crystal": [{"form": "off its site, with one Cu site left empty 2.8 Å away", "r²SCAN+rVV10": {"site_without_the_guest": {"neighbours": "2 Cu at a mean 2.39 Å and 8 Al at a mean 2.55 Å", "Voronoi_volume_A3": 12.0}, "guest_off_that_site_A": 2.8, "guest_to_neighbours_A": {"Al": [2.24, 2.24, 2.3, 2.3]}, "guest_Voronoi_volume_A3": 15.2, "largest_move_of_the_host_A": 0.62}}], "at_the_interface": [{"form": "off its site, 1.1 Å from the plane, with one Cu site left empty 1.6 Å away", "such_places_per_nm2": 1.86, "r²SCAN+rVV10": {"site_without_the_guest": {"neighbours": "1 Cu at a mean 2.45 Å and 8 Al at a mean 2.53 Å", "Voronoi_volume_A3": 13.4}, "guest_off_that_site_A": 1.65, "guest_to_neighbours_A": {"Al": [2.43, 2.44, 2.44, 2.46], "C": [3.12, 3.16, 3.25, 3.31, 3.44, 3.47, 3.81, 3.88]}, "guest_Voronoi_volume_A3": 18.5, "largest_move_of_the_host_A": 0.14, "segregation_energy_eV": -1.82}}, {"form": "off its site, 1.1 Å from the plane, with one Cu site left empty 1.6 Å away", "such_places_per_nm2": 1.86, "r²SCAN+rVV10": {"site_without_the_guest": {"neighbours": "1 Cu at a mean 2.45 Å and 8 Al at a mean 2.53 Å", "Voronoi_volume_A3": 13.4}, "guest_off_that_site_A": 1.65, "guest_to_neighbours_A": {"Al": [2.43, 2.43, 2.44, 2.46], "C": [3.12, 3.18, 3.22, 3.34, 3.42, 3.48, 3.8]}, "guest_Voronoi_volume_A3": 18.5, "largest_move_of_the_host_A": 0.13, "segregation_energy_eV": -1.81}}, {"form": "off its site, 1.1 Å from the plane, with one Cu site left empty 1.6 Å away", "such_places_per_nm2": 1.86, "r²SCAN+rVV10": {"site_without_the_guest": {"neighbours": "1 Cu at a mean 2.47 Å and 8 Al at a mean 2.54 Å", "Voronoi_volume_A3": 13.6}, "guest_off_that_site_A": 1.61, "guest_to_neighbours_A": {"Al": [2.44, 2.44, 2.45, 2.46], "C": [3.03, 3.08, 3.43, 3.47, 3.52, 3.55]}, "guest_Voronoi_volume_A3": 18.8, "largest_move_of_the_host_A": 0.15, "segregation_energy_eV": -1.81}}], "lowest_form": {"segregation_energy_eV": {"r²SCAN+rVV10": -1.82, "rev-vdW-DF2": -1.52, "RPBE+D4": -2.12}, "agreement": "The methods agree on the sign. In r²SCAN+rVV10, rev-vdW-DF2 and RPBE+D4 the interface binds the guest. They span 0.60 eV, or 28% of the largest."}, "cohesion": {"method": "The cell is parted between its two materials by 13 Å of vacuum, with a dipole correction, and relaxed. The change in the work of separation is the guest's energy on the faces less that in its lowest form at the interface (Rice and Wang's measure), so a positive one strengthens it and a negative one embrittles it. This is ideal brittle parting, with no plasticity, and it matters only as far as the guest gathers there. r²SCAN+rVV10 relaxed 1 of the potential's forms on the faces. The two materials stay joined at the cell's second interface.", "lab_check": "This sort missed its lab check, of the sign of a guest's effect on adhesion. With the guest in the lowest form that counted on either face, r²SCAN (in some cases r²SCAN+rVV10) had the right sign in 12 of 13 cases where it lowers a measured adhesion, and in 6 of 11 where it raises one (3 of 11 before we found values on oxides' faces unsound, and stopped counting them). With the guest kept on the wire's face those were 9 of 13 and 9 of 11. Most of the measurements are loose, and a bare face can be far more reactive than a real one.", "doubts": ["Some of these results are doubtful; see the notes after them."], "with_the_guest_on_the_face_of_the_wire": {"form": "1.1 Å beyond the outermost plane of the face of CuAl2, with one Cu site left empty 2.0 Å away", "r²SCAN+rVV10": {"site_without_the_guest": {"neighbours": "1 Cu at a mean 2.45 Å and 8 Al at a mean 2.53 Å", "Voronoi_volume_A3": 13.5}, "guest_off_that_site_A": 2.03, "guest_to_neighbours_A": {"Al": [2.47, 2.47, 2.48, 2.48]}, "largest_move_of_the_host_A": 0.18, "change_in_work_function_eV": 0.12, "segregation_energy_eV": -2.1}, "change_in_work_of_separation_eV_per_guest": {"r²SCAN+rVV10": -0.28, "rev-vdW-DF2": -0.23, "RPBE+D4": -0.26}, "at_this_coverage": {"r²SCAN+rVV10": {"J_m2": -0.04, "percent_of_the_clean_work": -11.9}}, "agreement": "The methods agree on the sign. In r²SCAN+rVV10, rev-vdW-DF2 and RPBE+D4 it lowers the work of this parting, which may not be the easiest. They span 0.05 eV, or 18% of the largest."}, "with_the_guest_on_the_face_of_the_other_material": "No form there counted, so there's no value, though that parting may be the easier one.", "notes_on_the_results": {"doubts": ["In RPBE+D4, on the faces, the program questioned a state or an energy (dispersion_reference_change)."]}}, "structure": {"about": "The lowest form at the interface, relaxed in r²SCAN+rVV10, in Å, from the guest outwards. The interface is normal to z.", "cell": [[5.99, 5.99, 0.0], [-11.981, 5.99, 0.0], [-0.42, -0.42, 19.72]], "atoms": "S 0.00 0.00 0.00; Al 2.15 -0.86 -0.76; Al -0.90 -2.14 -0.74; Al -2.15 0.89 -0.73; Al 0.98 2.13 -0.72; C 1.02 -0.14 2.95; C 0.01 -1.14 2.95; C 0.61 1.26 2.93; C -1.38 -0.74 2.92; C -0.78 1.66 2.91; C -1.78 0.66 2.91; Al -2.05 -0.92 -3.01; Al -0.92 2.08 -2.99; Al 0.95 -2.05 -3.01; Al 2.08 0.96 -3.02; C 2.41 -0.54 2.91; C 0.42 -2.53 2.91; C 1.61 2.26 2.89; Cu 0.02 0.02 -4.03; Al -0.88 3.90 -0.70; Al 0.96 -3.92 -0.69; Al -3.93 -0.95 -0.68; Al 3.94 0.97 -0.71; C -2.38 -1.74 2.89; C -1.18 3.05 2.88; C -3.18 1.06 2.88; C 2.81 -1.93 2.88; C 3.41 0.46 2.89; C 1.81 -2.94 2.88; Cu 3.00 -2.95 -1.68; Cu -2.97 3.00 -1.65; C 3.01 1.86 2.89; C -0.59 -3.54 2.88; Cu 3.02 3.02 -1.70; C -1.98 -3.13 2.88; C 1.21 3.65 2.88; C -3.78 -1.33 2.87; C -0.18 4.06 2.88; Al -3.97 0.98 -2.98; C -4.18 0.06 2.87; Al 3.99 -0.93 -3.00; Al 0.98 4.00 -2.99; C -2.58 3.46 2.87; C -3.58 2.45 2.87; Al 5.06 -2.02 -0.70; Al -5.09 2.11 -0.71; C 4.80 0.06 2.86; C 4.21 -2.34 2.85; C 2.21 -4.33 2.85; Al -2.01 0.98 -5.31; Al -0.94 -2.00 -5.32; Al 2.04 -0.94 -5.33; Al 0.97 2.05 -5.32; Cu -2.99 3.02 -4.11; Cu 3.02 -2.98 -4.13; Cu 3.01 3.02 -4.14; C 5.21 -1.33 2.85; Al 2.05 -5.02 -2.96; Al -2.03 5.06 -2.93; Al 5.04 2.03 -3.00; Cu -5.98 0.01 -1.66; C -0.45 0.16 6.20; Cu 6.00 0.03 -1.69; C -5.57 0.46 2.86; C 0.56 1.16 6.15; C -0.05 -1.24 6.18; C -2.98 4.85 2.85; Al 3.90 -5.03 -0.70; C -4.97 2.86 2.85; C -1.85 0.56 6.15; C 1.94 0.75 6.14; Cu 0.02 0.03 -6.49; C 1.35 -1.64 6.14; C 5.81 1.06 2.86; C 4.61 -3.73 2.85; C 2.35 -0.64 6.13; C 3.61 -4.73 2.85; C -1.05 -2.24 6.14; C 0.15 2.55 6.13; Al -3.94 -0.92 -5.33; Al 0.98 -3.93 -5.33; Al -0.96 3.97 -5.31; Al 3.97 0.97 -5.34; C -2.85 -0.44 6.13; C -2.24 1.95 6.16; C -2.44 -1.83 6.15; C -5.98 1.86 2.85; C -1.24 2.95 6.13; C 2.95 1.75 6.19; C 1.74 -3.03 6.18; C -0.65 -3.64 6.13; C -6.58 -0.54 2.86; C 1.14 3.55 6.15; C 3.74 -1.04 6.14; Cu -6.00 0.03 -4.13; Cu 6.03 0.01 -4.16; C 0.74 -4.04 6.14; C 6.60 -1.74 2.85; C -4.24 -0.04 6.14; C -3.64 2.35 6.21; Al -5.03 2.05 -5.33; Al 5.05 -2.02 -5.35; C -3.45 -2.84 6.21; C 4.34 1.36 6.15; C -1.66 4.34 6.15; C 3.15 -3.44 6.20; Cu -2.99 3.00 -6.50; C 7.20 0.66 2.85; Cu 3.01 -2.97 -6.52; Cu 3.01 3.02 -6.52; C 4.74 -0.04 6.19; C 4.15 -2.43 6.15; Al -6.92 2.06 -2.97; Al 6.94 -2.02 -2.97; C -4.65 1.35 6.15; Al -2.02 -0.92 -7.69; Al -0.94 2.06 -7.69; Al 0.97 -2.01 -7.70; Al 2.06 0.98 -7.69; Al 8.07 -0.90 -0.70; C 7.61 -0.74 2.84; C -5.24 -1.04 6.17; C -4.05 3.75 6.17; Al 3.96 -5.00 -5.34; Al -3.94 5.04 -5.34; C -3.04 4.75 6.14; Cu -0.37 -0.35 8.44; C -7.97 -0.14 2.85; C 3.55 -4.84 6.15; Al -3.94 0.95 -7.69; Al 0.95 3.95 -7.69; Al 3.96 -0.91 -7.70; C 5.54 -2.84 6.13; C 6.14 -0.45 6.21; C -6.04 1.76 6.13; C 2.55 -5.84 6.13; Cu -5.99 0.01 -6.51; Cu 6.01 0.03 -6.52; Cu 0.03 0.04 -8.90; C -6.64 -0.64 6.21; C 6.54 -1.84 6.15; Cu 2.63 2.64 8.44; C -7.04 0.76 6.16; Al 2.07 -5.01 -7.70; Al -2.05 5.04 -7.69; C 7.15 0.56 6.15; Al 5.07 2.09 -7.70; Cu 2.64 -3.36 8.44; Cu -3.48 2.52 8.46; Cu -3.01 2.99 -8.90; Al 0.57 1.67 9.70; Cu 3.02 -2.96 -8.91; Cu 3.02 3.03 -8.91; Al 1.67 -1.32 9.70; Al -2.46 0.53 9.70; Al -1.33 -2.42 9.70; Cu 5.63 -0.36 8.44; Al 3.57 0.58 9.69; Al -1.40 3.50 9.71; Al 6.94 -2.03 -7.69; Al -6.93 2.06 -7.70; Al 0.57 -4.32 9.70; Cu -6.48 -0.48 8.46; Al -4.38 -1.35 9.70; Cu -6.00 -0.01 -8.90; Cu 6.01 0.04 -8.91; Al 4.66 -2.42 9.70; Al -5.49 1.60 9.71; Al -4.36 4.61 9.70; Al 3.52 -5.45 9.70"}, "notes_on_the_results": {"doubts": ["In RPBE+D4, at the interface, the program questioned a state or an energy (dispersion_reference_change)."]}, "run_times": ["r²SCAN+rVV10 stresses of the perfect crystal, for its lattice, in the DFT code (6 atoms): 122 s on 16 vCPUs (AMD EPYC).", "relaxations with the learned potential PET-MAD, which propose the guest's sites, 3 runs (96 to 170 atoms): 139 to 282 s each on 16 vCPUs (AMD EPYC, Intel Xeon).", "r²SCAN+rVV10 relaxation, 15 runs (96 to 170 atoms): 61 to 1,201 s each on 8 vCPUs (AMD EPYC, Intel Xeon).", "r²SCAN+rVV10 single point, with a search for lower electronic states, in the DFT code, 2 runs (96 atoms): 404 to 1,050 s each on 8 vCPUs (Intel Xeon).", "rev-vdW-DF2 stresses of the perfect crystal, for its lattice, in the DFT code (6 atoms): 88 s on 16 vCPUs (AMD EPYC).", "rev-vdW-DF2 single point, with a search for lower electronic states, in the DFT code, 2 runs (96 atoms): 152 to 165 s each on 8 vCPUs (AMD EPYC).", "RPBE+D4 stresses of the perfect crystal, for its lattice, in the DFT code (6 atoms): 64 s on 16 vCPUs (AMD EPYC).", "RPBE+D4 single point, with a search for lower electronic states, in the DFT code, 2 runs (96 atoms): 138 to 210 s each on 8 vCPUs (AMD EPYC).", "r²SCAN+rVV10 single point, with a search for lower electronic states, in the DFT code, 2 runs (170 atoms): 30 to 40 s each on one H200.", "r²SCAN+rVV10 single point, with a search for lower electronic states, in the DFT code, 4 runs (170 atoms): 312 to 2,256 s each on 16 vCPUs (AMD EPYC, Intel Xeon).", "rev-vdW-DF2 single point, with a search for lower electronic states, in the DFT code, 2 runs (170 atoms): 280 to 700 s each on 16 vCPUs (AMD EPYC, Intel Xeon).", "rev-vdW-DF2 single point, with a search for lower electronic states, in the DFT code, 2 runs (170 atoms): 19 to 22 s each on one H200.", "RPBE+D4 single point, with a search for lower electronic states, in the DFT code, 2 runs (170 atoms): 621 to 702 s each on 16 vCPUs (Intel Xeon).", "RPBE+D4 single point, with a search for lower electronic states, in the DFT code, 2 runs (170 atoms): 18 to 20 s each on one H200."]}